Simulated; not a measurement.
{"formula": "Ca2Zn15Ga2", "space_group": "R-3m", "property": "Bader charges", "method": {"name": "r²SCAN, with Bader's analysis of the density", "program": "our DFT code", "known_error": "In our tests on over 100 crystals, our DFT code's and VASP's mean charges of an element differed by 0.01 e in the median, and by about 0.3 e at most, in perchlorates, where our DFT code's match a calculation with all the electrons."}, "notes": ["Sites are numbered by element in the order of the structure's list, and are given only where an element's atoms differ by 0.05 e or more.", "A Bader charge is not an oxidation state: in a salt it's usually smaller, and in an alloy it also counts how the atoms share the space.", "Our own script averages the atoms' charges, and gives any maximum of the density on a bond between two like atoms of a non-metal or metalloid to those atoms.", "Electrons between the atoms, as in an electride, count as an atom's unless the density has a maximum there."], "structure": {"cell": {"a": 9.006, "c": 12.978}, "sites": [["Ca", "6c", 0, 0, 0.3365], ["Zn", "9d", 0.5, 0, 0.5], ["Zn", "18f", 0.3039, 0, 0], ["Zn", "18h", 0.1626, 0.8374, 0.4902], ["Ga", "6c", 0, 0, 0.0983]], "relaxed_in": "r²SCAN", "starting_structure": "a calculated one from the Alexandria database"}, "values": {"mean_charges_e": {"Ca": 1.35, "Zn": -0.15, "Ga": -0.22}, "charges_of_unlike_sites_e": {"Zn1": -0.1, "Zn2": -0.14, "Zn3": -0.18}, "mean_basin_volumes_Å3": {"Ca": 13.9, "Zn": 16.0, "Ga": 18.0}}, "ground_state": {"method": "r²SCAN", "program": "our DFT code", "energy_above_hull_meV_per_atom": 38, "magnetic_order": "none"}, "run_times": {"this_property": ["Our DFT code, r²SCAN single point with Bader charges (19 atoms, 400 k-points): 39 s on 16 vCPUs (Intel Xeon)."]}}